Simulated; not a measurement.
{"formula": "C2H9N2O5PTi", "space_group": "P2_1/c", "property": "electric field gradients and quadrupole couplings", "method": {"name": "r²SCAN+U+rVV10 (U = 1.4 eV on Ti)", "program": "dft", "known_error": "In our tests on 74 crystals, none a known magnet or with a U, 83 quadrupole couplings lay typically 10% from the measured ones, but small ones can be far off, and in four salts with nearly degenerate d orbitals Fe's Mössbauer splittings were mostly 1.6 to 3 times too large."}, "notes": ["The gradients are for atoms at rest. Vzz is the tensor's principal value of largest size. A coupling is the size of eQVzz/h, for the isotope's tabulated quadrupole moment Q (Stone, IAEA, INDC(NDS)-0833, 2021). A site's number counts its element's sites in the structure's order.", "Our tests had no ²H, and no ¹⁴N in a molecule. Where water or a CH₃, NH₃ or NH₄ group turns, a measured coupling is an average, and can be far smaller.", "The remaining notes are on the crystal's structure and ground state.", "In our tests on oxides, the gap in r²SCAN with a U missed measured ones by 0.5 eV on average, and was about as often too wide as too narrow."], "values": {"sites": {"N1": {"Vzz_1e21_V_per_m2": 2.61, "asymmetry": 0.46, "Vzz_axis": "towards a neighbouring C", "isotope": "14N", "quadrupole_coupling_size_MHz": 1.29, "highest_NQR_line_MHz": 1.12}, "N2": {"Vzz_1e21_V_per_m2": -6.74, "asymmetry": 0.41, "Vzz_axis": "at 66° to the line to its nearest atom, an H", "isotope": "14N", "quadrupole_coupling_size_MHz": 3.33, "highest_NQR_line_MHz": 2.85}, "H1": {"Vzz_1e21_V_per_m2": 2.04, "asymmetry": 0.04, "isotope": "2H", "quadrupole_coupling_size_MHz": 0.141, "highest_NQR_line_MHz": 0.107}, "H2": {"Vzz_1e21_V_per_m2": 2.46, "asymmetry": 0.01, "isotope": "2H", "quadrupole_coupling_size_MHz": 0.17, "highest_NQR_line_MHz": 0.128}, "H3": {"Vzz_1e21_V_per_m2": 2.79, "asymmetry": 0.05, "isotope": "2H", "quadrupole_coupling_size_MHz": 0.193, "highest_NQR_line_MHz": 0.147}, "H4": {"Vzz_1e21_V_per_m2": 2.71, "asymmetry": 0.06, "isotope": "2H", "quadrupole_coupling_size_MHz": 0.187, "highest_NQR_line_MHz": 0.143}, "H5": {"Vzz_1e21_V_per_m2": 2.72, "asymmetry": 0.04, "isotope": "2H", "quadrupole_coupling_size_MHz": 0.188, "highest_NQR_line_MHz": 0.143}, "H6": {"Vzz_1e21_V_per_m2": 2.6, "asymmetry": 0.08, "isotope": "2H", "quadrupole_coupling_size_MHz": 0.179, "highest_NQR_line_MHz": 0.138}, "H7": {"Vzz_1e21_V_per_m2": 2.64, "asymmetry": 0.04, "isotope": "2H", "quadrupole_coupling_size_MHz": 0.183, "highest_NQR_line_MHz": 0.139}, "H8": {"Vzz_1e21_V_per_m2": 3.32, "asymmetry": 0.11, "isotope": "2H", "quadrupole_coupling_size_MHz": 0.229, "highest_NQR_line_MHz": 0.178}, "H9": {"Vzz_1e21_V_per_m2": 3.27, "asymmetry": 0.1, "isotope": "2H", "quadrupole_coupling_size_MHz": 0.226, "highest_NQR_line_MHz": 0.175}, "Ti": {"Vzz_1e21_V_per_m2": -8.51, "asymmetry": 0.37, "isotope": "49Ti", "quadrupole_coupling_size_MHz": 50.8, "highest_NQR_line_MHz": 10.7}, "C1": {"Vzz_1e21_V_per_m2": 3.57, "asymmetry": 0.25}, "C2": {"Vzz_1e21_V_per_m2": 2.36, "asymmetry": 0.62}, "P": {"Vzz_1e21_V_per_m2": -1.24, "asymmetry": 0.17}, "O1": {"Vzz_1e21_V_per_m2": 7.67, "asymmetry": 0.03, "isotope": "17O", "quadrupole_coupling_size_MHz": 4.75, "highest_NQR_line_MHz": 1.42}, "O2": {"Vzz_1e21_V_per_m2": 8.89, "asymmetry": 0.14, "isotope": "17O", "quadrupole_coupling_size_MHz": 5.51, "highest_NQR_line_MHz": 1.65}, "O3": {"Vzz_1e21_V_per_m2": 8.65, "asymmetry": 0.03, "isotope": "17O", "quadrupole_coupling_size_MHz": 5.35, "highest_NQR_line_MHz": 1.61}, "O4": {"Vzz_1e21_V_per_m2": 8.78, "asymmetry": 0.08, "isotope": "17O", "quadrupole_coupling_size_MHz": 5.43, "highest_NQR_line_MHz": 1.63}, "O5": {"Vzz_1e21_V_per_m2": -1.56, "asymmetry": 0.72, "isotope": "17O", "quadrupole_coupling_size_MHz": 0.964, "highest_NQR_line_MHz": 0.267}}}, "structure": {"cell": {"a": 9.211, "b": 7.218, "c": 9.914, "beta": 100.44}, "sites": [["N", "4e", 0.0058, 0.2158, 0.1212], ["N", "4e", 0.3507, 0.5959, 0.0733], ["H", "4e", 0.0382, 0.5824, 0.3706], ["H", "4e", 0.0699, 0.2549, 0.2144], ["H", "4e", 0.0687, 0.2074, 0.0453], ["H", "4e", 0.0732, 0.5098, 0.9028], ["H", "4e", 0.1482, 0.6325, 0.1358], ["H", "4e", 0.1901, 0.6671, 0.8381], ["H", "4e", 0.2232, 0.6667, 0.5748], ["H", "4e", 0.3387, 0.044, 0.5621], ["H", "4e", 0.3998, 0.6369, -0.0065], ["Ti", "4e", 0.4891, 0.137, 0.2323], ["C", "4e", 0.118, 0.6503, 0.9133], ["C", "4e", 0.2059, 0.6852, 0.0565], ["P", "4e", 0.289, 0.1319, 0.9135], ["O", "4e", 0.1201, 0.1251, 0.8731], ["O", "4e", 0.328, 0.1511, 0.0708], ["O", "4e", 0.3442, 0.1943, 0.3489], ["O", "4e", 0.3582, 0.5463, 0.3686], ["O", "4e", 0.4501, 0.6324, 0.7709]], "relaxed_in": "r²SCAN+U+rVV10 (U = 1.4 eV on Ti)", "starting_structure": "a measured one from the Crystallography Open Database"}, "ground_state": {"method": "r²SCAN+U+rVV10", "program": "dft", "energy_above_hull_meV_per_atom": 38, "magnetic_order": "none"}, "notes_on_the_results": {"notes": ["By Löwdin's projections, N1's p orbital along the axis of Vzz holds 1.26 electrons, and the two across it 1.42 each on average; N2's p orbital along the axis of Vzz holds 1.64 electrons, and the two across it 1.27 each on average. These counts move charge from anions to cations, so they compare only between sites with like neighbours, and to about 0.03 electron. In our tests such counts followed large changes of a gradient, but not always those of about 10%."]}, "run_times": {"this_property": ["r²SCAN+U+rVV10 single point with electric field gradients (80 atoms, 60 k-points): 27 s on 16 vCPUs (AMD EPYC).", "r²SCAN+U+rVV10 single point (80 atoms, 60 k-points): 63 s on 16 vCPUs (Intel Xeon).", "Together these used 24 vCPU-minutes."]}}